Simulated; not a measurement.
{"formula": "Y3CoSn3", "space_group": "C2/m", "property": "altermagnetism and spin splitting", "method": {"name": "r²SCAN", "program": "dft", "known_error": "Its classing of a given order agreed with a second analysis for all 137 antiferromagnets in our tests, so it is as sure as the calculated order and structure."}, "notes": ["In the calculated order, spins are opposed in all of the Co–Co pairs at 4.01 Å and in none at 4.38 Å. The real crystal's pattern can be another.", "The values leave out spin–orbit coupling.", "The remaining notes are on the crystal's structure and ground state.", "r²SCAN puts the magnetic metals Cr, Fe and Co too low in energy beside many of their compounds, so one that has been made can seem unstable, most of all where that element is among its competing phases.", "r²SCAN can give a metal moments that are too large, or that the real one lacks, and can choose the wrong order."], "structure": {"cell": {"a": 11.196, "b": 4.376, "c": 14.941, "beta": 108.82}, "sites": [["Y", "4i", 0.0248, 0, 0.3818], ["Y", "4i", 0.0992, 0, 0.9207], ["Y", "4i", 0.2396, 0, 0.2373], ["Co", "4i", 0.2658, 0, 0.6157], ["Sn", "4i", 0.3497, 0, 0.4597], ["Sn", "4i", 0.3726, 0, 0.923], ["Sn", "4i", 0.4761, 0, 0.7648]], "relaxed_in": "r²SCAN", "starting_structure": "a calculated one from the Alexandria database"}, "values": {"is_altermagnet": false, "largest_spin_moment_within_a_sphere_μB": 1.58}, "ground_state": {"method": "r²SCAN", "program": "dft", "energy_above_hull_meV_per_atom": 56, "magnetic_order": "antiferromagnetic"}, "notes_on_the_results": {"notes": ["It isn't an altermagnet, since a translation takes one spin's atoms to the other's, which makes the two spins' bands the same at every k-point. None of the orders that were searched is one."]}}